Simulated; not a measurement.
{"formula": "K2AgBi", "space_group": "Cmcm", "property": "Seebeck coefficient against doping and temperature", "of": {"carriers": "electrons"}, "method": {"name": "Boltzmann equation at a constant relaxation time, on HSE06's bands with spin–orbit coupling, as our own script fitted them to its levels and r²SCAN's", "program": "The DFT code and BoltzTraP2 26.3.1", "known_error": "In our only tests with gaps over 1 eV in r²SCAN, on three oxides and TiCoSb, whose gaps reach 2.2 eV, it fell short of all 14 measured coefficients, typically by a third."}, "notes": ["BoltzTraP2 interpolated the bands from 331 k-points that symmetry leaves distinct, and misses further points near the edges by about 1 meV.", "Each mass is that of one parabolic band with as many electrons and the same conductivity or Seebeck coefficient.", "The values without an axis are for grains of all orientations side by side.", "While one sign of carrier conducts, the coefficient depends on how the relaxation time changes with energy, and not on its length. The second set of values has scattering in proportion to the density of states, which in doped crystals missed measurements by more, nearly always falling short, and sometimes had the wrong sign.", "Doping only moves the Fermi level in the static crystal's bands, which is crude at 10²¹ per cm³. Phonon drag and polarons are left out, and whether the crystal can be so doped or so heated isn't calculated.", "The remaining notes are on the crystal's structure and ground state.", "The gap in r²SCAN+rVV10 is typically 20 to 30% too narrow, by our tests.", "With spin–orbit coupling a gap in r²SCAN+rVV10 is usually too narrow, so it needn't be nearer the real one than the gap without."], "caution": "Some of these results are doubtful; see the notes after them.", "values": {"net_doping_per_cm3": [1e+18, 1e+19, 1e+20, 1e+21], "seebeck_coefficient_microvolt_per_K": {"300 K": [-280, -111, -50, null], "600 K": [-379, -196, -99, null], "900 K": [-462, -278, -154, null]}, "seebeck_coefficient_with_scattering_by_density_of_states_microvolt_per_K": {"300 K": [-228, -69, 13, null], "600 K": [-311, -126, 2, null], "900 K": [-367, -176, -25, null]}, "seebeck_coefficient_by_axis_microvolt_per_K": {"a": {"300 K": [-282, -113, -45, null], "600 K": [-380, -197, -92, null], "900 K": [-461, -274, -147, null]}, "b": {"300 K": [-278, -106, -39, null], "600 K": [-367, -182, -81, null], "900 K": [-438, -254, -130, null]}, "c": {"300 K": [-283, -116, -60, null], "600 K": [-391, -210, -114, null], "900 K": [-484, -300, -172, null]}}, "conductivity_over_relaxation_time_1e18_per_ohm_m_s": {"300 K": [0.14, 1.3, 8.7, null], "600 K": [0.13, 1.2, 8.3, null], "900 K": [0.11, 1.0, 7.6, null]}, "conductivity_over_relaxation_time_by_axis_1e18_per_ohm_m_s": {"a": {"300 K": [0.098, 0.92, 6.1, null], "600 K": [0.087, 0.82, 5.7, null], "900 K": [0.072, 0.69, 5.1, null]}, "b": {"300 K": [0.18, 1.6, 7.9, null], "600 K": [0.15, 1.3, 7.6, null], "900 K": [0.11, 1.1, 6.8, null]}, "c": {"300 K": [0.16, 1.5, 12, null], "600 K": [0.14, 1.4, 12, null], "900 K": [0.13, 1.3, 11, null]}}, "undoped_seebeck_coefficient_microvolt_per_K": {"600 K": -594, "900 K": -421}, "undoped_seebeck_coefficient_with_scattering_by_density_of_states_microvolt_per_K": {"600 K": -885, "900 K": -571}, "undoped_seebeck_coefficient_by_axis_microvolt_per_K": {"a": {"600 K": -795, "900 K": -544}, "b": {"600 K": -433, "900 K": -289}, "c": {"600 K": -666, "900 K": -488}}, "undoped_conductivity_over_relaxation_time_1e18_per_ohm_m_s": {"600 K": 0.00017, "900 K": 0.011}, "undoped_conductivity_over_relaxation_time_by_axis_1e18_per_ohm_m_s": {"a": {"600 K": 0.00011, "900 K": 0.0069}, "b": {"600 K": 0.00022, "900 K": 0.013}, "c": {"600 K": 0.00019, "900 K": 0.013}}, "undoped_carriers_of_each_sign_per_cm3": {"600 K": 1200000000000000.0, "900 K": 8.9e+16}, "fermi_level_above_the_conduction_band_bottom_eV": {"300 K": [-0.01, 0.08, 0.29, null], "600 K": [-0.1, 0.04, 0.27, null], "900 K": [-0.21, -0.02, 0.23, null]}, "conductivity_mass_in_electron_masses": {"300 K": [0.2, 0.21, 0.32, null], "600 K": [0.22, 0.24, 0.34, null], "900 K": [0.27, 0.28, 0.37, null]}, "seebeck_mass_in_electron_masses": {"300 K": [0.19, 0.19, 0.36, null], "600 K": [0.21, 0.22, 0.38, null], "900 K": [0.27, 0.28, 0.45, null]}, "highest_power_factor_over_relaxation_time_1e10_W_per_m_K2_s": {"300 K": 3.4, "600 K": 19, "900 K": 44}, "doping_at_that_power_factor_per_cm3": {"300 K": 5e+20, "600 K": 5e+20, "900 K": 7e+20}, "seebeck_coefficient_at_that_power_factor_microvolt_per_K": {"300 K": -35, "600 K": -79, "900 K": -112}, "with_a_coefficient_of_at_least_100_microvolt_per_K": {"highest_power_factor_over_relaxation_time_1e10_W_per_m_K2_s": {"300 K": 1.7, "600 K": 7.8}, "doping_at_that_power_factor_per_cm3": {"300 K": 7e+18, "600 K": 9e+19}, "seebeck_coefficient_at_that_power_factor_microvolt_per_K": {"300 K": -138, "600 K": -100}}, "gap_of_these_bands_eV": 1.12}, "structure": {"cell": {"a": 10.543, "b": 8.387, "c": 6.286}, "sites": [["K", "8g", 0.1732, 0.3486, 0.25], ["Ag", "4a", 0, 0, 0], ["Bi", "4c", 0, 0.7271, 0.25]], "relaxed_in": "r²SCAN+rVV10", "starting_structure": "a measured one from the Crystallography Open Database"}, "ground_state": {"method": "r²SCAN+rVV10", "program": "dft", "energy_above_hull_meV_per_atom": 0, "magnetic_order": "none"}, "notes_on_the_results": {"notes": ["The bands are r²SCAN's, corrected by a fit to HSE06's own levels at 38 k-points. Near the edges the fit misses a point that is left out of it by about 5 meV, on average.", "The bands have a gap of 1.12 eV, against a gap of 1.06 eV in r²SCAN with spin–orbit coupling.", "Within 0.3 eV of their bottom, the conduction bands have minima at Γ (one valley) and at Γ (one valley, 0.26 eV higher).", "The undoped values hang on the gap, and the coefficient above all on the assumption that electrons and holes have the same relaxation time. At 600 and 900 K they hold only for a perfect crystal, since a real one's defects can outnumber so few carriers. At 600 K the coefficient can be tens of μV/K off, since the sums count no state over 18 kT from the Fermi level. At 300 K the gap is too wide for the sums to give them.", "A null Seebeck coefficient at one doping is where the Fermi level would lie over 0.5 eV beyond the gap, which wasn't calculated.", "The highest power factor is sought among the dopings of 10¹⁷ to 10²¹ per cm³ that give the coefficient the carriers' own sign, and leave the Fermi level within 0.5 eV of the gap. At 300, 600 and 900 K it is still rising at one of those limits. At 300 and 600 K its coefficient is under 100 μV/K in size, so the carriers' own conduction of heat would leave a poor thermoelectric.", "The remaining notes are on the crystal's structure and ground state.", "The crystal's relaxation began in space group C222_1 with 8 atoms in the primitive cell, and ended within 0.03 Å of the higher symmetry of space group Cmcm."]}, "run_times": {"this_property": ["r²SCAN single point, 2 runs (8 atoms): 7 s (36 k-points) and 12 s (144 k-points) on 4 vCPUs (AMD EPYC).", "r²SCAN single point with band energies, 2 runs (8 atoms, 36 k-points): 9 s (bands at 8 k-points) and 13 s (bands at 55 k-points) on 4 vCPUs (AMD EPYC).", "r²SCAN+SOC single point with band energies, 7 runs (8 atoms, 36 k-points): from 11 s (bands at 8 k-points) to 43 s (bands at 84 k-points) on 16 vCPUs (Intel Xeon), summing to 3.0 min.", "r²SCAN+SOC single point with band energies, 2 runs (8 atoms, 36 k-points): 13 s (bands at 5 k-points) and 15 s (bands at 6 k-points) on 4 vCPUs (AMD EPYC).", "Gaussian-process model of a hybrid's correction to the bands, 3 runs: 1 to 2 s each on 4 vCPUs (AMD EPYC), summing to 4 s.", "HSE06+SOC single point with band energies, 2 runs (8 atoms, 3×3×3 k-mesh, light settings): 64 s (bands at 18 k-points) and 2.0 min (bands at 12 k-points) on 16 vCPUs.", "BoltzTraP2, band interpolation and Boltzmann transport (8 atoms, 7 bands, 331 irreducible k-points): 9 s on 4 vCPUs (AMD EPYC).", "BoltzTraP2, band interpolation and search for valleys (8 atoms, 7 bands, 331 irreducible k-points): 8 s on 4 vCPUs (AMD EPYC).", "Together these used 1.7 vCPU-hours."]}}